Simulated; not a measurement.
{"formula": "SrCa2Te3", "space_group": "Immm", "property": "Raman spectrum", "method": {"name": "harmonic modes at Γ, from force constants by displacements in r²SCAN+rVV10, and Born charges and Raman tensors by perturbation theory in r²SCAN, with Placzek's formula for a powder's areas at 532 nm and 300 K, off resonance", "program": "The DFT code, with our own scripts for the modes, their symmetries and their areas", "known_error": "In our tests on 40 insulators, half of 110 measured Raman lines were met within 1.4%, and nine in ten within 7%; the line of largest area was the one that is measured strongest in 8 of 10 crystals (whose spectra we took from memory), and no efficiency was set against a measured one."}, "notes": ["Strongest means of largest area. Widths aren't calculated, and a narrow line may stand taller.", "Only a few kinds of bond are examined in naming a mode's motion, so it may also stretch others.", "The values leave out spin–orbit coupling.", "The remaining notes are on the crystal's structure and ground state.", "The gap in r²SCAN+rVV10 is typically 20 to 30% too narrow, by our tests.", "With spin–orbit coupling a gap in r²SCAN+rVV10 is usually too narrow, so it needn't be nearer the real one than the gap without."], "caution": "Some of these results are doubtful; see the notes after them.", "structure": {"cell": {"a": 4.561, "b": 6.472, "c": 13.688}, "sites": [["Sr", "2a", 0, 0, 0], ["Ca", "4i", 0, 0, 0.3345], ["Te", "2d", 0.5, 0, 0.5], ["Te", "4j", 0.5, 0, 0.1738]], "relaxed_in": "r²SCAN+rVV10", "starting_structure": "a calculated one from the Alexandria database"}, "values": {"lines_allowed_by_symmetry": 6, "strongest_line_cm-1": 184, "strongest_line_percent_of_area": 45, "strongest_line_efficiency_1e-9_per_cm_per_sr": 10, "total_efficiency_1e-9_per_cm_per_sr": 22, "lines": [{"frequency_cm-1": 76, "symmetry": "B3g", "area_percent_of_strongest": 75, "kinetic_energy_and_motion": "Te 81%, Ca 19%"}, {"frequency_cm-1": 86, "symmetry": "B2g", "area_percent_of_strongest": 2, "kinetic_energy_and_motion": "Te 88%"}, {"frequency_cm-1": 104, "symmetry": "Ag", "area_percent_of_strongest": 40, "kinetic_energy_and_motion": "Te 97%"}, {"frequency_cm-1": 149, "symmetry": "B3g", "area_percent_of_strongest": "<1", "kinetic_energy_and_motion": "Ca 81%, Te 19%; stretches Ca–Te"}, {"frequency_cm-1": 149, "symmetry": "B2g", "area_percent_of_strongest": 2, "kinetic_energy_and_motion": "Ca 88%; stretches Ca–Te"}, {"frequency_cm-1": 184, "symmetry": "Ag", "area_percent_of_strongest": 100, "kinetic_energy_and_motion": "Ca 97%; stretches Ca–Te"}], "optical_modes_by_where_symmetry_allows_them": {"Raman": "2Ag + 2B2g + 2B3g", "infrared": "3B1u + 3B2u + 3B3u"}, "mean_electronic_permittivity": 5.74}, "ground_state": {"method": "r²SCAN+rVV10", "program": "dft", "energy_above_hull_meV_per_atom": 11, "magnetic_order": "none"}, "notes_on_the_results": {"notes": ["The line at 76 cm⁻¹ is 75% as strong as the strongest, so the calculation's error could make them change places.", "In the vibration at 184 cm⁻¹, with the largest move of an atom taken as 0.1 Å, the first-order changes of length include −0.07 to +0.08 Å for Ca–Te (3.17 to 3.24 Å long, and changing most at 3.17).", "For the three strongest lines, the sites with at least 15% of the kinetic energy are: Ca (97%) in the Ag line at 184 cm⁻¹; Te2 (81%) and Ca (19%) in the B3g line at 76 cm⁻¹; Te2 (97%) in the Ag line at 104 cm⁻¹. An element's sites are numbered in the structure's order.", "With a least direct gap of only 2.63 eV in r²SCAN+rVV10, the Raman strengths are rough, and in our test a gap of 1.2 eV gave ZnO the wrong strongest line. They grow fast as a gap narrows, so any error in the gap shows in them, and a laser of 2.33 eV that is near the real gap, or above it, gives other strengths, by resonance.", "A separate calculation of its harmonic spectrum, by frozen waves, found no imaginary mode at its own wavevectors."]}, "run_times": {"this_property": ["r²SCAN+rVV10 finite-difference Γ-point phonons with their ground state (6 atoms, 72 k-points): 28 s on 16 vCPUs (AMD EPYC).", "r²SCAN DFPT permittivity and Born charges with their ground state (6 atoms, 72 k-points, further k-points of its own for the field's response): 48 s on 4 vCPUs (AMD EPYC).", "r²SCAN DFPT Raman tensors and χ⁽²⁾ with their ground state (6 atoms, 48 k-points, 324-point k-mesh for the density and further k-points of its own for the field's response): 35 s on 16 vCPUs (AMD EPYC).", "Together these used 20 vCPU-minutes."]}}